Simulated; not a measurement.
{"formula": "CuAl", "space_group": "C2/m", "property": "dilute substitutional solute", "of": {"solute": "Bi"}, "method": {"name": "r²SCAN supercell, relaxed in a fixed cell and corrected for its strain", "program": "dft", "known_error": "In pure non-magnetic metals, plain r²SCAN missed 22 measured heats of solution by 0.13 eV on average and up to 0.5, 32 changes of volume by 0.6 Å³ and up to 3.8, with transition metals' the worst, and 18 bindings with a vacancy by 0.07 eV and up to 0.2, and all three heats at saturation were 0.3 to 0.7 eV too high; no compound was checked."}, "notes": ["One atom of Bi took the place of one of Al or Cu in a supercell of 80 atoms that repeats every 10.6 Å, and the atoms were relaxed in the fixed cell. Each of six unlike sites was calculated.", "An element's sites are numbered in the order in which the structure lists them."], "structure": {"cell": {"a": 11.989, "b": 4.064, "c": 6.859, "beta": 124.98}, "sites": [["Cu", "2a", 0, 0, 0], ["Cu", "4i", 0.1088, 0, 0.4455], ["Cu", "4i", 0.2579, 0, 0.2753], ["Al", "2d", 0, 0.5, 0.5], ["Al", "4i", 0.1557, 0, 0.8499], ["Al", "4i", 0.3773, 0, 0.7591]], "relaxed_in": "r²SCAN", "starting_structure": "a measured one from the Crystallography Open Database"}, "values": {"replaces": "Al", "site": ["Al", "4i", 0.1557, 0, 0.8499], "heat_of_solution_from_its_element_eV": 1.85, "chemical_potential_of_the_replaced_atom_for_that_heat_from_its_element_eV": -0.26, "heat_of_solution_at_saturation_eV": 1.85, "change_of_volume_Å3_per_solute_atom": 13.8}, "ground_state": {"method": "r²SCAN", "program": "dft", "energy_above_hull_meV_per_atom": 0, "magnetic_order": "none"}, "notes_on_the_results": {"notes": ["Its heat of solution on Al2 is 1.85 eV, counted from rhombohedral Bi (space group R-3m). That is for the growth of the host that favours the solute most, with a chemical potential, counted from the element at 0 K, of −0.26 eV for Al, in equilibrium with solid Cu₉Al₄ from the Materials Project. The heat would be 2.23 eV on Al3, 2.68 eV on Al1, 3.63 eV on Cu1, 3.88 eV on Cu3 and 3.92 eV on Cu2, in the growth that favours each. So those differences needn't be site preferences. The Bi prefers the site of Al2 to that of Cu1 by 1.88 eV where the host is grown poorest in Al, and the site of Al2 to that of Cu1 by 1.68 eV where it is poorest in Cu. None of the compounds of Bi that were calculated would form first in that growth, so the heat at saturation is the same. The higher the heat at saturation, the less dissolves.", "With the Bi on Al2, relaxing moves the nearest atoms: 6 Cu by 0.08 to 0.29 Å outwards; 4 Al by 0.08 to 0.21 Å outwards. The Bi ends 0.11 Å off the site, and as nearest neighbours has 6 Cu at 2.62 to 2.79 Å and 4 Al at 3.00 to 3.03 Å. By the cell's stress and the host's bulk modulus, each atom of Bi would swell the crystal by 13.8 Å³, or 101% of a mean atom's volume. For the fixed cell's strain, 0.05 eV has been taken off its energy there. For a large misfit, larger cells changed the heats by up to 0.2 eV in our three tests, and may change them by more. This state has no moments, and no run started with one on the solute.", "On Al3 the Bi would change the volume by +15.0 Å³, and has 8 Cu at 2.61 to 2.90 Å and 2 Al at 2.99 Å. On Al1 it would change the volume by +15.8 Å³, and has 6 Cu at 2.54 to 2.71 Å and 4 Al at 2.98 Å. On Cu1 it would change the volume by +25.0 Å³, and has 4 Cu at 2.65 to 2.69 Å and 6 Al at 2.78 to 2.89 Å. On Cu3 it would change the volume by +23.7 Å³, and has 7 Al at 2.59 to 3.19 Å and 4 Cu at 2.67 to 2.98 Å.", "No site between the atoms was calculated. Each cell was relaxed again after the Bi had been pushed 0.3 Å off its place, so that no symmetry could hold it. That gained no more than 0.02 eV. A lower form may still have been missed. Zero-point motion and the entropy of vibrations are left out."]}, "run_times": {"this_property": ["Choice of a supercell: 3 s on 16 vCPUs (AMD EPYC).", "r²SCAN single point (10 atoms, 1,176 k-points): 2.4 min on 4 vCPUs (Intel Xeon 6975P-C).", "r²SCAN single point, 14 runs: from 34 s (10 atoms, 1,176 k-points) to 5.0 min (80 atoms, 147 k-points) on 16 vCPUs (AMD EPYC), summing to 34 min.", "r²SCAN relaxation in a fixed cell, 18 runs (80 atoms, 16 k-points): from 42 s (4 steps) to 2.5 min (5 steps) on 16 vCPUs (AMD EPYC), summing to 26 min.", "Together these used 16 vCPU-hours.", "Its runs, timed or not, include those on the perfect crystal, but not any shared ones behind its elements' energies and its competing phases."]}}